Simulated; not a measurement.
{"fragment": "BH3", "formula": "BH3", "covered_by": "(CH3)3CN*, 5 in the cell, or 2.9 a nm²", "face": "Mo(110)", "about": "Part of a network of reactions for the thermal atomic layer deposition of Mo on itself. The slab was cut from the crystal at rev-vdW-DF2's lattice (a = 3.149 Å), and is 6.7 Å thick, with its lowest 50% of atoms held. In rev-vdW-DF2's tests of this slab with Cl, CO and an adatom, a finer k-mesh than the energies' moved an energy of adsorption by up to 0.03 eV (1.5%), a wider cell (where the site was the same) by 0.02 eV (0.8%), and more held layers by 0.02 eV (0.9%), where the percentages are of those energies' mean size. ", "method": "Plane-wave PAW DFT in our DFT code. rev-vdW-DF2 made the structures and vibrations, from starts that learned potentials proposed, and r²SCAN+rVV10, optB88-vdW and RPBE are single points on those structures. optB88-vdW is close kin to rev-vdW-DF2, so their agreement shows little. RPBE has no dispersion, so it binds large fragments too weakly, to the slab and to each other. A star marks what is adsorbed. Energies are electronic, with no zero-point energy unless they say so. PET-MAD ran with D3 dispersion. The slab is Mo100, with its lowest 50 atoms held, in a cell of 1.75 nm² by 25 Å, with a dipole correction. Its k-mesh is 2×2 shifted for structures and 3×3 for energies, which are extrapolated from a Gaussian smearing of 0.2 eV. Each energy had a search for lower electronic states. rev-vdW-DF2's also tested for a magnet, and the other methods have spin only where it found one. In a bond or a structure the slab's atoms are marked (s) and the layer's (l), and z is from the slab's highest atom under the layer alone. Atoms count as bonded within 1.22 times the sum of their covalent radii plus 0.1 Å, and hollows of different stacking aren't told apart. Wavenumbers are with the slab held still, so by the reduced mass the stretch of a bond to one of its atoms is too low, by up to about half where that atom is much the lighter. The layer is held still too, so the stretch of a heavy atom's bond to one of its light atoms can be several times too low. The layer's copies are spectators, and whatever the equation names is added to them. Every structure has that same count, which stay whole on the slab but are arranged anew, and its energy is taken against the layer alone, as its own search arranged it, which needn't be the lowest way. What is added can squeeze the spectators into the rest of a small cell, which can cost more than on a wide face at this coverage. Only a metal atom that is added, bare or in a complex, may bond to spectators, and not if one of its ligands is their like. Any other bond to one counts as another species, and so as another step. Whether such a layer would form, or last at a process's temperature, isn't tested here.", "the_layer_alone_in_rev-vdW-DF2": {"copies_by_their_bonds": {"N to 3 Mo": 5}}, "known_errors": ["Against 9 binding energies of H, O and small molecules on Ru, Rh and Ir, derived from measurements, the mean absolute error was 0.33 eV (29% of the mean size) in rev-vdW-DF2, 0.49 (43%) in r²SCAN+rVV10, 0.33 (29%) in optB88-vdW and 0.29 (25%) in RPBE. In rev-vdW-DF2, all of them were too strong. RPBE's error is mostly that of NH₃ and two alkanes, which it binds too weakly or not at all. In rev-vdW-DF2, 7 differences between them of over 0.2 eV (0.61 on average) were 25% off, and 100% had the right sign. So rev-vdW-DF2 missed our pass mark (0.2 eV and 25%, with differences under 50% off and 85% right in sign). Trends between faces are barely tested. No measured case had a halogen, a precursor or a large ligand, or was on Mo or a compound.", "That check is of clean faces. Among spectators only two values were checked, water's binding among O on Ru and CO's barrier to burning among O on Rh (with 0.44 of a layer, against the measured 0.5), and the mean absolute error was 0.18 eV (20% of the mean size) in rev-vdW-DF2, 0.33 (37%) in r²SCAN+rVV10, 0.18 (21%) in optB88-vdW and 0.27 (30%) in RPBE. These are too few for a pass.", "A lower arrangement may exist. A fragment that is no step's reactant has seldom had such a start.", "Of 161 random states and tops on covered faces, a search twice as long from another seed found one lower by over 0.1 eV for 29 (18%), by 1.12 eV at most, and only a higher one for 25. It found one for 1 of the 2 that had none.", "In 14 random cases with no spin in the narrower cells, VASP's r²SCAN+rVV10 gave the saddles' heights over their two ends within 0.008 eV of this program's on average (1.0% of their mean size), and 0.04 eV at worst."], "search": "The learned potential PET-MAD relaxed 73 starts, and then 32 changes to the lowest. Some were set aside, as it bonded to a spectator (1 start). Another learned potential relaxed the lowest again. DFT relaxed 4 of the proposed structures.", "reaction": "BH3(g) → BH3*", "its_energy_eV": {"covered": {"rev-vdW-DF2": -2.89, "r²SCAN+rVV10": -3.11, "optB88-vdW": -2.73, "RPBE": -2.04, "range": "1.07 eV, 40% of their mean size (0.38 eV without RPBE)", "signs": "agree"}, "clean": {"rev-vdW-DF2": -2.97, "r²SCAN+rVV10": -3.18, "optB88-vdW": -2.81, "RPBE": -2.44}}, "rise_from_the_clean_face_eV": {"rev-vdW-DF2": 0.08, "r²SCAN+rVV10": 0.07, "optB88-vdW": 0.08, "RPBE": 0.4, "range": "0.33 eV, 210% of their mean size (0.01 eV without RPBE)", "signs": "agree"}, "in_rev-vdW-DF2": {"bonded": "B to 3 Mo; H to 1 Mo (×3)", "bonded_on_the_clean_face": "B to 3 Mo; H to 1 Mo (×3)", "bonds_to_the_slab_Å": {"B1–Mo(s)": [2.28, 2.32, 2.33], "H2–Mo(s)": [1.99], "H3–Mo(s)": [2.08], "H4–Mo(s)": [2.04]}, "own_bonds_Å": {"B1–H2": 1.28, "B1–H3": 1.26, "B1–H4": 1.27}, "bader_charge_e": -0.75, "bader_charges_e": {"B1": 0.87, "H2": -0.52, "H3": -0.55, "H4": -0.55}, "work_function_eV": {"the_layer_alone": 3.5, "with_it": 3.52}, "wavenumbers_cm-1": "334 360 471 550 657 713 955 996 1171 1931 2050 2123", "to_the_nearest_spectators_Å": ["H4–H(l) 2.46", "B1–H(l) 2.63", "H3–H(l) 2.64"], "structure_Å": "B1 0.00 0.00 1.52; H2 -0.98 0.75 1.86; H3 -0.18 -1.16 1.96; H4 1.08 0.54 1.91; Mo(s) 1.51 0.82 -0.07; Mo(s) -1.31 0.93 -0.09; Mo(s) -0.41 -1.66 -0.05; H(l) 1.60 2.57 3.19; H(l) 1.74 -1.20 3.08; H(l) -2.68 -1.26 2.79"}, "notes": ["Some of the clean face's values are from a cell of another width."], "run_times": ["a search for a fragment's layers with the learned potential PET-MAD (226 atoms): 4,236 s on 16 vCPUs (AMD EPYC).", "anneals by molecular dynamics, and relaxations with a learned potential, and not DFT (170 atoms): 142 s on one shared H100.", "relaxations with a learned potential, and not DFT, 2 runs (170 to 174 atoms): 2 s each on one shared H100.", "rev-vdW-DF2 relaxation of a slab in our DFT code, 8 runs (170 to 174 atoms): 277 to 1,563 s each on 16 vCPUs (AMD EPYC, Intel Xeon).", "a run of our DFT code that needed more memory, 2 runs (170 to 174 atoms): 254 to 297 s each on 16 vCPUs (AMD EPYC).", "rev-vdW-DF2 single point on a slab in our DFT code, with a search for lower electronic states, 2 runs (170 to 174 atoms): 303 to 308 s each on 32 vCPUs (AMD EPYC).", "a search for a fragment's poses with the learned potential PET-MAD (104 atoms): 94 s on 16 vCPUs (AMD EPYC).", "a search for a fragment's poses among spectators with the learned potential PET-MAD (174 atoms): 562 s on 16 vCPUs (AMD EPYC).", "r²SCAN+rVV10 single point on a slab in our DFT code, with a search for lower electronic states, 2 runs (170 to 174 atoms): 345 to 468 s each on 16 vCPUs (AMD EPYC, Intel Xeon).", "optB88-vdW single point on a slab in our DFT code, with a search for lower electronic states, 2 runs (170 to 174 atoms): 108 to 388 s each on 16 vCPUs (AMD EPYC, Intel Xeon).", "RPBE single point on a slab in our DFT code, with a search for lower electronic states, 2 runs (170 to 174 atoms): 95 to 125 s each on 16 vCPUs (AMD EPYC).", "rev-vdW-DF2 single point on a slab in our DFT code, with a search for lower electronic states (170 atoms): 82 s on 16 vCPUs (AMD EPYC).", "rev-vdW-DF2 force constants of an adsorbate by finite differences in our DFT code (174 atoms): 1,424 s on 16 vCPUs (Intel Xeon)."]}